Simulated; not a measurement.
{"material": "GaN with In on 16.7% of the cation sites, as a (0001) film at -1% biaxial strain", "wanted": "its permittivity, stiffness and piezoelectric constants", "series": ["GaN with 8 X on cation sites, in a cell of 48 formula units, as a film at -1% strain: the element X changes", "GaN with n In on cation sites, in a cell of 48 formula units, as a film at -1% strain: the number n changes", "GaN with 8 In on cation sites, in a cell of 48 formula units, as a film: the strain changes"], "method": "Plane-wave PAW DFT in our DFT code, at 0 K, in a neutral periodic cell of 48 formula units, Ga40In8N48, with a smooth cutoff centred at 570 eV (510 in HSE06). Structures were searched with the learned potential PET-MAD, and relaxed on the forces of r²SCAN+rVV10. The cations are in one fixed quasi-random arrangement. The film is a bulk cell with no surfaces, whose plane is held at this strain from the same composition's stress-free wurtzite phase (positive is tensile). Its height is free. Values in r²SCAN, PBEsol and LDA are each relaxed again in that functional, on its own lattice. Gaps are between the last filled and the first empty level on four k-points that include Γ, after a search for lower electronic states, and HSE06's are on the r²SCAN+rVV10 structures. Optical permittivities and Born charges are by perturbation theory, on k-points that our DFT code refines. The ions' harmonic response, the stiffness and the Berry phases are by finite differences on a shifted 2×2×2 k-mesh.", "definitions": "Permittivities are relative and at fixed strain, stiffnesses are at fixed field, and piezoelectric constants are the proper ones. All are those of one domain, with no part from moving walls, hopping defects or a change of phase. Axis 3 is c, from a cation to the anion that it bonds along c, and the tensors are averaged about it. d33f = e33/C33 and e31f = e31 − e33·C13/C33 are a clamped film's, kt² = e33²/(e33² + ε₀·ε33·C33), and the sound speed is the longitudinal one at open circuit. Stiffnesses are the slopes of the stress in the strained state, and C13 is that of σ3. The effective polar frequency is that at which one vibration with all the Born charges' strength would give the ions' part of the permittivity. The shifts are means along axis 3, for a field or a strain along it, and linearity is tested only there. Coordinations are Hoppe's effective ones.", "known_errors": ["Mean errors of r²SCAN+rVV10 against measurements at room temperature, with marks that were set beforehand: undoped wurtzites' stiffness, 5% on 15 values (mark 10%); undoped wurtzites' piezoelectric constants, 17% on 6 values (mark 20%); undoped wurtzites' static permittivity, 8% on 5 values (mark 15%); d33 in wurtzite alloys other than AlScN, 57% on 4 values (mark 30%), which misses; their gain in d33, 37% on 6 changes with doping (mark 50%); wurtzites' optical permittivity, 12% on 11 values (mark 10%) and 37% on 5 changes with doping (mark 50%), which misses.", "For GaN alone, the sizes were off by these amounts: static permittivity +0 to +1% (2 values); stiffness −2 to +5% (5 values); optical permittivity +1% (1 value).", "Most alloys' measured values are films' or resonators', and laboratories differ by up to about half, so that error may not all be the method's. Strained films, GaN's piezoelectric constants and hosts other than AlN, GaN and ZnO weren't checked against measurements.", "Against denser k-meshes, in three alloys, the semilocal permittivities, stiffnesses and e33 moved by 0.2% at most, and the shears' e by under 2%.", "In 8 polar cells VASP, along our DFT code's patterns of shifts, differed on average by 12.6% in the ions' part of ε33, 1.2% in e33 and 0.3% in C33.", "In 12 nitride alloys, the standard deviation between two or three quasi-random arrangements was 0 to 8% in e33, 1 to 12% in d33f and 0 to 5% in ε33."], "phases": {"wurtzite": {"static_permittivity_33": {"r²SCAN+rVV10": 11.05, "r²SCAN": 11.16, "PBEsol": 11.79, "LDA": 11.25}, "static_permittivity_11": {"r²SCAN+rVV10": 9.82, "r²SCAN": 9.88, "PBEsol": 10.48, "LDA": 10.04}, "optical_permittivity_33": {"r²SCAN+rVV10": 5.9, "r²SCAN": 5.89, "PBEsol": 6.48, "LDA": 6.23}, "optical_permittivity_11": {"r²SCAN+rVV10": 5.64, "r²SCAN": 5.63, "PBEsol": 6.19, "LDA": 5.95}, "e33_C_per_m2": {"r²SCAN+rVV10": 0.78, "r²SCAN": 0.71, "PBEsol": 0.72, "LDA": 0.79}, "e31_C_per_m2": {"r²SCAN+rVV10": -0.58, "r²SCAN": -0.55, "PBEsol": -0.56, "LDA": -0.6}, "e15_C_per_m2": {"r²SCAN+rVV10": -0.39, "r²SCAN": -0.36, "PBEsol": -0.37, "LDA": -0.4}, "d33f_pm_per_V": {"r²SCAN+rVV10": 2.03, "r²SCAN": 1.88, "PBEsol": 1.98, "LDA": 2.02}, "e31f_C_per_m2": {"r²SCAN+rVV10": -0.79, "r²SCAN": -0.74, "PBEsol": -0.76, "LDA": -0.81}, "thickness_coupling_kt2_percent": {"r²SCAN+rVV10": 1.6, "r²SCAN": 1.3, "PBEsol": 1.3, "LDA": 1.6}, "C33_GPa": {"r²SCAN+rVV10": 383, "r²SCAN": 378, "PBEsol": 364, "LDA": 390}, "C11_GPa": {"r²SCAN+rVV10": 347, "r²SCAN": 344, "PBEsol": 328, "LDA": 349}, "C12_GPa": {"r²SCAN+rVV10": 147, "r²SCAN": 142, "PBEsol": 137, "LDA": 148}, "C13_GPa": {"r²SCAN+rVV10": 105, "r²SCAN": 101, "PBEsol": 98, "LDA": 107}, "C44_GPa": {"r²SCAN+rVV10": 84, "r²SCAN": 85, "PBEsol": 80, "LDA": 84}, "sound_speed_along_c_km_per_s": {"r²SCAN+rVV10": 7.77, "r²SCAN": 7.73, "PBEsol": 7.58, "LDA": 7.75}, "gap_eV": {"r²SCAN+rVV10": 1.8, "r²SCAN": 1.8, "PBEsol": 1.37, "LDA": 1.56, "HSE06": 2.66}, "lattice_constants_A": {"r²SCAN+rVV10": [3.204, 5.289], "r²SCAN": [3.212, 5.3], "PBEsol": [3.208, 5.3], "LDA": [3.178, 5.254]}, "what_explains_them_in_r²SCAN+rVV10": {"c_over_a": 1.651, "mean_u": 0.3745, "least_and_most_buckling_of_a_column_A": [0.51, 0.73], "volume_per_cation_site_A3": 23.51, "density_g_per_cm3": 6.444, "by_element": {"Ga": {"coordination": 4.0, "bond_A": 1.943, "bader_charge_e": 1.66, "born_charge_11_33_e": [2.65, 2.79], "shift_against_N_pm_per_MV_per_cm": 0.23, "shift_against_N_pm_per_percent_of_strain": 0.73}, "In": {"coordination": 4.0, "bond_A": 2.111, "bader_charge_e": 1.57, "born_charge_11_33_e": [2.75, 2.93], "shift_against_N_pm_per_MV_per_cm": 0.29, "shift_against_N_pm_per_percent_of_strain": 1.51}, "N": {"coordination": 3.9, "bond_A": 1.96, "bader_charge_e": -1.65, "born_charge_11_33_e": [-2.66, -2.81]}}, "mean_stress_in_the_plane_GPa": -4.3, "effective_polar_frequency_11_33_per_cm": [549, 522], "ions'_part_of_the_permittivity_33": {"linear": 5.15, "between fields of ±1 MV/cm": 5.15}, "with_the_ions_clamped": {"e33_C_per_m2": -0.89, "C33_GPa": 450}, "ions'_part_of_e33_C_per_m2": {"linear": 1.67, "between strains of ±0.5%": 1.67}}}}, "changes": {"from": "GaN with In on 16.7% of the cation sites, as a (0001) film at 0% biaxial strain", "the wurtzite phase's static permittivity along c": {"r²SCAN+rVV10": -0.15, "r²SCAN": -0.14, "PBEsol": -0.17, "LDA": -0.15, "methods_agree_on_the_sign": "yes"}, "the wurtzite phase's e33, in C/m²": {"r²SCAN+rVV10": -0.11, "r²SCAN": -0.12, "PBEsol": -0.12, "LDA": -0.11, "methods_agree_on_the_sign": "yes"}, "the wurtzite phase's d33 with its plane clamped, in pm/V": {"r²SCAN+rVV10": -0.44, "r²SCAN": -0.44, "PBEsol": -0.45, "LDA": -0.43, "methods_agree_on_the_sign": "yes"}, "the wurtzite phase's thickness coupling kt², in %": {"r²SCAN+rVV10": -0.6, "r²SCAN": -0.6, "PBEsol": -0.6, "LDA": -0.5, "methods_agree_on_the_sign": "yes"}, "the wurtzite phase's C33, in GPa": {"r²SCAN+rVV10": 21, "r²SCAN": 20, "PBEsol": 20, "LDA": 21, "methods_agree_on_the_sign": "yes"}}, "r²SCAN+rVV10_structure_of_the_wurtzite_phase": {"cell_A": [[9.612, 0.0, 0.0], [0.0, 11.099, 0.0], [0.0, 0.0, 10.579]], "fractional_positions": {"Ga": "0.0013 0.0005 0.9991; 0.1646 0.2481 0.9990; 0.9995 0.1636 0.2485; 0.1628 0.4117 0.2470; 0.9962 0.0005 0.4991; 0.1614 0.2499 0.4988; 0.9987 0.1664 0.7491; 0.1608 0.4116 0.7531; 0.0027 0.5015 0.9968; 0.1621 0.7524 0.0009; 0.0018 0.6701 0.2492; 0.1625 0.9205 0.2462; 0.9980 0.5005 0.5037; 0.1587 0.7542 0.5000; 0.9980 0.6669 0.7495; 0.1605 0.9201 0.7531; 0.3303 0.9998 0.9996; 0.4995 0.2496 0.0031; 0.3307 0.1690 0.2463; 0.5020 0.4082 0.2473; 0.5035 0.2471 0.4956; 0.3309 0.1644 0.7521; 0.3299 0.4954 0.0058; 0.4997 0.7507 0.9977; 0.5000 0.9225 0.2508; 0.5058 0.7538 0.5053; 0.5017 0.9198 0.7504; 0.8343 0.2512 0.9957; 0.6688 0.1640 0.2529; 0.6719 0.9990 0.4997; 0.8343 0.2487 0.5033; 0.6686 0.1649 0.7460; 0.8371 0.4174 0.7508; 0.6666 0.5005 0.9978; 0.8386 0.7491 0.9966; 0.8380 0.9178 0.2522; 0.6713 0.4996 0.5054; 0.8358 0.7497 0.5034; 0.6725 0.6703 0.7509; 0.8372 0.9161 0.7466", "In": "0.3314 0.0015 0.4994; 0.5028 0.4097 0.7533; 0.3312 0.6688 0.2476; 0.3316 0.4966 0.4947; 0.3297 0.6711 0.7538; 0.6685 0.0004 0.0001; 0.8370 0.4143 0.2509; 0.6686 0.6703 0.2517", "N": "0.9988 0.0019 0.1843; 0.1626 0.2475 0.1840; 0.9974 0.1651 0.4357; 0.1490 0.4106 0.4303; 0.9989 0.0033 0.6846; 0.1651 0.2472 0.6861; 0.9994 0.1659 0.9346; 0.1654 0.4135 0.9383; 0.0125 0.5084 0.1803; 0.1546 0.7597 0.1826; 0.9983 0.6644 0.4361; 0.1520 0.9143 0.4297; 0.0014 0.5006 0.6892; 0.1511 0.7598 0.6836; 0.0022 0.6654 0.9337; 0.1654 0.9175 0.9381; 0.3316 0.0026 0.1880; 0.5023 0.2429 0.1877; 0.3312 0.1812 0.4300; 0.5167 0.4109 0.4330; 0.3303 0.9980 0.6998; 0.4988 0.2329 0.6791; 0.3331 0.1673 0.9386; 0.4980 0.4163 0.9521; 0.3328 0.4849 0.1909; 0.5008 0.7664 0.1777; 0.3333 0.6825 0.4495; 0.5129 0.9137 0.4344; 0.3201 0.4923 0.6926; 0.5126 0.7570 0.6880; 0.3302 0.6640 0.9562; 0.4881 0.9125 0.9325; 0.6699 0.9994 0.2001; 0.8335 0.2366 0.1801; 0.6707 0.1648 0.4384; 0.8344 0.4152 0.4512; 0.6702 0.9990 0.6875; 0.8338 0.2510 0.6885; 0.6656 0.1796 0.9295; 0.8353 0.4185 0.9376; 0.6562 0.4948 0.1787; 0.8461 0.7574 0.1807; 0.6687 0.6654 0.4516; 0.8348 0.9140 0.4383; 0.6782 0.5061 0.6887; 0.8361 0.7512 0.6875; 0.6681 0.6679 0.9374; 0.8466 0.9110 0.9299"}}, "run_times": ["one phase's search with PET-MAD, and its r²SCAN+rVV10 relaxations in our DFT code, 2 runs (96 atoms): 154 to 179 s each on 4 vCPUs (AMD EPYC).", "one phase's r²SCAN+rVV10 relaxations in our DFT code as a clamped film, with starts and steps from PET-MAD (96 atoms): 138 s on 4 vCPUs (AMD EPYC).", "r²SCAN+rVV10 relaxations and responses to fields and strains, for 1 phase, in our DFT code (96 atoms): 3,590 s on 16 vCPUs (AMD EPYC).", "the phases relaxed again in r²SCAN, in our DFT code, with steps from PET-MAD (96 atoms): 487 s on 8 vCPUs (Intel Xeon).", "r²SCAN relaxations and responses to fields and strains, for 1 phase, in our DFT code (96 atoms): 4,089 s on 16 vCPUs (AMD EPYC).", "the phases relaxed again in PBEsol, in our DFT code, with steps from PET-MAD (96 atoms): 398 s on 8 vCPUs (Intel Xeon).", "PBEsol relaxations and responses to fields and strains, for 1 phase, in our DFT code (96 atoms): 2,376 s on 16 vCPUs (AMD EPYC).", "the phases relaxed again in LDA, in our DFT code, with steps from PET-MAD (96 atoms): 427 s on 8 vCPUs (Intel Xeon).", "LDA relaxations and responses to fields and strains, for 1 phase, in our DFT code (96 atoms): 3,135 s on 16 vCPUs (Intel Xeon).", "HSE06 single points in our DFT code, with a search for lower electronic states (96 atoms): 608 s on 16 vCPUs (Intel Xeon)."]}